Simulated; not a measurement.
{"reaction": "LaCl2(SH) → LaCl2 + SH", "what": "Loss of SH from dichloro(sulfanyl)lanthanum as a radical, in the gas", "ligands": {"SH": "sulfanyl"}, "about": "Each species is calculated as one uncharged molecule in vacuum, in its lowest form found, whatever its form in a real solid, liquid or vapour. Molecules are chosen to fill series, and some have never been made.", "series": ["Loss of SH from MCl2(SH) as a radical, in the gas", "Loss of X from LaCl2X as a radical, in the gas", "Loss of SH from La(SH)Z2 as a radical, in the gas"], "method": {"program": "The DFT code, in Gaussian basis sets, with all electrons and scalar relativity (X2C).", "structures": "Shapes, conformers and spins were searched with the learned potential OrbMol-v2. The lowest few of each spin were then relaxed in PBE0-D3(BJ), which also gave the harmonic vibrations. That used x2c-TZVPPall on C and H, and the energies' basis on other atoms.", "energies": "Single points on those structures, each with a search for lower electronic states, in x2c-TZVPPall (quadruple zeta from K on) with added diffuse functions, and with no counterpoise correction. Open shells are unrestricted, and so is a singlet where that lowers it. Each species has the spin that is lowest in ωB97M-V, which is the main method. ωB97M(2) is a double hybrid. Its second-order term can fail badly for a partly filled d shell, above all in the first row.", "CCSD(T)": "On restricted Hartree–Fock orbitals, in x2c-TZVPPall, plus MP2's change on going to x2c-QZVPPall with added diffuse functions. Hf to Hg instead have cc-pwCVTZ-PP and cc-pwCVQZ-PP, with core potentials. The valence is correlated, with any shells just under it, and the rest is frozen. It isn't extrapolated to a complete basis.", "thermal_terms": "An ideal gas at 1 bar, of rigid rotors with PBE0-D3(BJ)'s unscaled harmonic vibrations. The entropy of modes under about 100 cm⁻¹ is damped by Grimme's formula. Only one conformer counts, so entropies and free energies of floppy molecules are rough. All the methods share these terms, and the spin–orbit shift.", "charges_and_bond_orders": "Intrinsic charges and spin populations come from the DFT code's own form of intrinsic atomic orbitals, and bond orders are Wiberg–Mayer indices in similar orbitals.", "spin_orbit_coupling": "Its shift is that of self-consistent two-component PBE0, in a triple-zeta basis with spin–orbit core potentials on heavy atoms. A light degenerate radical has its first-order lowering instead, and a free F, Cl or Br atom has its hydride's shift plus that lowering (an atom's from the DFT code's built-in PBE atom)."}, "check_against_measurements": "This reaction counts as unchecked, as the check had too few cases like it. On 30 measured transition metals' bond enthalpies (nearly all to F, Cl or methyl, and none of them to Zr or Hf), ωB97M-V is off by a mean of 18 kJ/mol (4.8%), and passes the marks that were set beforehand.", "check_of_the_search": "Of 139 random reactions that were searched again, with 2.5 times the effort and other random starts, 0 of 263 species and 2 of 32 saddles came out over 4 kJ/mol lower. The largest fall in a barrier was 41 kJ/mol (13%). The reaction enthalpies moved by a mean of 0.1 kJ/mol (0.04%). That leaves out 1 whose repeat hadn't ended.", "products_less_reactants": {"enthalpy_at_298_K_kJ_per_mol": {"ωB97M-V": 398.7, "PBE0-D3(BJ)": 387.4, "r²SCAN-D4": 385.7, "ωB97M(2)": 388.2, "CCSD(T)": 384.4}, "agreement": "The 5 values agree on its sign. They span 14 kJ/mol, or 4% of ωB97M-V's.", "its_parts_kJ_per_mol": {"ωB97M-V electronic energy": 405.2, "spin–orbit shift": -2.2, "PBE0-D3(BJ) zero-point energy": -5.9, "heating to 298 K": 1.5}, "PBE0-D3(BJ)_entropy_at_298_K_J_per_mol_K": 130, "ωB97M-V_Gibbs_energy_at_1_bar_kJ_per_mol": {"298 K": 360, "500 K": 332, "700 K": 305}, "D3(BJ)_dispersion's_part_of_PBE0's_value_kJ_per_mol": 3.9}, "the_broken_bond_in_PBE0-D3(BJ)": {"ligand": "SH", "distances_Å": {"La–S": 2.675}, "bond_order": 1.07, "relaxed_force_constant_N_per_m": 136, "ligand's_intrinsic_charge_e": -0.35, "ligand's_Bader_charge_e": -0.64, "electronic_energy_to_part_the_unrelaxed_fragments_kJ_per_mol": 394, "their_relaxation_afterwards_kJ_per_mol": {"the rest": -2, "the ligand": 0}}, "ceilings_on_the_rate": {"method": "A rough ceiling, as no path was searched: the equilibrium constant, times the rate at which the two products would rejoin if every collision of hard spheres 5 Å across did so, and at most kT/h. A barrier to rejoining, a change of spin or the need to line up makes the real rate lower, perhaps by powers of ten. It's the forward rate alone, in the high-pressure limit, so a small molecule at a reactor's pressure can be far slower, and a surface far faster. The rates aren't checked against measurements, and an error of 10 kJ/mol changes one 8-fold at 300 °C. The methods share their entropies, whose error can be tenfold too, and isn't in the spread.", "200 °C": {"log10_of_the_rate_per_s": {"ωB97M-V": -27.2, "PBE0-D3(BJ)": -26.0, "r²SCAN-D4": -25.8, "ωB97M(2)": -26.1, "CCSD(T)": -25.6}, "spread_across_methods_in_powers_of_ten": 1.6, "in_ωB97M-V": {"set_by": "the products' parting", "ΔH_kJ_per_mol": 397, "log10_of_the_prefactor_of_exp(−ΔH/RT)_per_s": 16.7}}, "300 °C": {"log10_of_the_rate_per_s": {"ωB97M-V": -19.5, "PBE0-D3(BJ)": -18.5, "r²SCAN-D4": -18.4, "ωB97M(2)": -18.6, "CCSD(T)": -18.2}, "spread_across_methods_in_powers_of_ten": 1.3, "in_ωB97M-V": {"set_by": "the products' parting", "ΔH_kJ_per_mol": 397, "log10_of_the_prefactor_of_exp(−ΔH/RT)_per_s": 16.6}}, "400 °C": {"log10_of_the_rate_per_s": {"ωB97M-V": -14.1, "PBE0-D3(BJ)": -13.3, "r²SCAN-D4": -13.1, "ωB97M(2)": -13.3, "CCSD(T)": -13.0}, "spread_across_methods_in_powers_of_ten": 1.1, "in_ωB97M-V": {"set_by": "the products' parting", "ΔH_kJ_per_mol": 396, "log10_of_the_prefactor_of_exp(−ΔH/RT)_per_s": 16.5}}}, "species": [{"species": "LaCl2(SH)", "name": "dichloro(sulfanyl)lanthanum", "formula": "HCl2LaS", "spin": "singlet", "starts_relaxed": {"by the learned potential": 24, "by DFT, until clearly higher": 3}, "in_PBE0-D3(BJ)": {"bonds_to_the_centre": [{"ligand": "Cl", "count": 2, "distances_Å": {"La–Cl": 2.578}, "bond_order": 1.0, "relaxed_force_constant_N_per_m": 159, "ligand's_intrinsic_charge_e": -0.41}, {"ligand": "SH", "count": 1, "distances_Å": {"La–S": 2.675}, "bond_order": 1.07, "relaxed_force_constant_N_per_m": 136, "ligand's_intrinsic_charge_e": -0.35}], "angles_degrees": {"Cl–La–Cl": [124], "Cl–La–S": [116, 119]}, "centre's_charge_e": {"intrinsic": 1.16, "Bader": 2.05}, "dipole_moment_D": 0.85, "highest_filled_level_eV": -7.65, "orbital_gap_eV": 5.18, "zero_point_energy_kJ_per_mol": 26.3, "entropy_at_298_K_J_per_mol_K": 383, "strongest_harmonic_infrared_bands_[cm⁻¹,km/mol]": [[237, 8], [294, 23], [313, 85], [323, 159], [417, 19]], "atoms_Å": "La 0.000 0.000 0.000; Cl -0.968 1.550 -1.819; Cl 2.459 -0.775 0.099; S -1.608 -0.547 2.067; H -2.599 0.157 1.486"}}, {"species": "LaCl2", "name": "lanthanum dichloride", "formula": "Cl2La", "spin": "doublet", "⟨S²⟩_in_ωB97M-V": 0.751, "starts_relaxed": {"by the learned potential": 8, "by DFT, until clearly higher": 3}, "in_PBE0-D3(BJ)": {"bonds_to_the_centre": [{"ligand": "Cl", "count": 2, "distances_Å": {"La–Cl": 2.543}, "bond_order": 1.11, "relaxed_force_constant_N_per_m": 169, "ligand's_intrinsic_charge_e": -0.36}], "angles_degrees": {"Cl–La–Cl": [116]}, "centre's_charge_e": {"intrinsic": 0.72, "Bader": 1.41}, "centre's_intrinsic_spin_population": 1.02, "dipole_moment_D": 4.86, "highest_filled_level_eV": -4.35, "orbital_gap_eV": 2.19, "zero_point_energy_kJ_per_mol": 4.2, "entropy_at_298_K_J_per_mol_K": 317, "strongest_harmonic_infrared_bands_[cm⁻¹,km/mol]": [[323, 160]], "atoms_Å": "La 0.000 0.000 0.000; Cl -2.368 -0.686 0.623; Cl 1.252 -1.591 -1.539"}}, {"species": "SH", "name": "sulfanyl radical", "formula": "HS", "smiles": "[SH]", "spin": "doublet", "⟨S²⟩_in_ωB97M-V": 0.753}], "run_times": ["search over shapes, conformers and spins, with the learned potential OrbMol-v2, 3 runs (2 to 5 atoms): 11 to 34 s each on 4 vCPUs (AMD EPYC).", "PBE0-D3(BJ) relaxations and vibrations, in the DFT code, 3 runs (2 to 5 atoms): 5 to 389 s each on 4 vCPUs (AMD EPYC).", "single points in four functionals, with PBE0's charges and bond orders, in the DFT code, 3 runs (2 to 5 atoms): 8 to 116 s each on 4 vCPUs (AMD EPYC).", "PBE0 single points without and with spin–orbit coupling, in the DFT code, 3 runs (2 to 5 atoms): 4 to 23 s each on 4 vCPUs (AMD EPYC).", "CCSD(T) in a triple-zeta basis, and MP2 in a quadruple-zeta one, in the DFT code (5 atoms): 28 s on 16 vCPUs (AMD EPYC).", "CCSD(T) in a triple-zeta basis, and MP2 in a quadruple-zeta one, in the DFT code (3 atoms): 99 s on 8 vCPUs (AMD EPYC).", "CCSD(T) in a triple-zeta basis, and MP2 in a quadruple-zeta one, in the DFT code (2 atoms): 4 s on 4 vCPUs (AMD EPYC).", "PBE0-D3(BJ) single points of the two unrelaxed fragments, in the DFT code (3 atoms): 19 s on 4 vCPUs (AMD EPYC)."]}